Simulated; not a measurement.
{"material": "amorphous SiO₂/largely crystalline HfO₂ with an oxide layer of 50% Gd and 50% La", "family": "dipole layers between amorphous silica and largely crystalline hafnia", "design": {"dopant": "La", "codopant": "Gd", "share": 50}, "added_cations_1e14_per_cm2": {"Gd": 3.63, "La": 3.63}, "method": "Learned potentials made this structure. NEP89 quenched the two films, and PET-MAD relaxed them, and then, with every mass set to 25 u, melted the middle of the stack at 5000 K, held it at 3200 K for 4.5 ps, cooled it to 1400 K in 9 ps and then to 100 K, and relaxed it. r²SCAN in VASP at 420 eV (PAW, Γ point, dipole correction) then relaxed it for up to 12 steps, towards 0.12 eV/Å. Atoms tagged 0 stayed where the potentials put them, and those tagged 2 moved as one body. A threshold shift is the vacuum step of a blank, which is the same stack with a layer of HfO₂, less this stack's. The learned potential is poor for open 4f shells, so it melted Y in place of Gd, and only the DFT relaxation tells the two apart. There Gd is trivalent, with its 4f electrons held in the core, so their levels are left out of the gap. Our DFT code has no PAW file of Eu, Gd or Yb with 4f in the core, so VASP calculated these cells. The undoped ones are our DFT code's.", "check_against_measurements": "This method missed its check: for six elements, differences between mean shifts were 0.32 V off, where 0.25 was allowed and predicting no change gives 0.44. That supports a large change's direction, and not its size. The other quantities are unchecked. Measured with Gd alone, in other stacks: about −0.35 V from a cap of unknown dose, though +0.11 V without the gate's silicon overlayer (Caraveo-Frescas et al., Applied Physics Letters, 2012).", "limits": "There is no silicon channel, gate metal or fixed charge, and the layer was put at the interface by hand. The potentials have no explicit long-range electrostatics. PET-MAD's energies favour large dipoles more than r²SCAN's do, so it probably exaggerates differences between layers. The slab's free faces can set its gap. The melt's height is fixed by an assumed volume for each oxide, which the added thickness mostly repeats.", "note": "This is one small glass. Its step scatters from glass to glass by 0.6 to 1.2 V, depending on the layer, so only the mean of many is a prediction. A state's shares are of its weight inside VASP's PAW spheres, and another division would give other shares.", "zero_of_the_shifts": "The blank only adds HfO₂ to HfO₂, which should shift nothing, yet its vacuum step lies 0.26 ± 0.05 V from that of the stack with no layer, for an unknown cause. So the zero of these shifts is unsure by about that much, and those from the blank were mostly more negative than the measured ones.", "threshold_shift_of_all_cells_V": {"mean": -0.617, "standard_error": 0.077, "cells": 128, "mean_from_the_stack_with_no_layer": -0.352}, "r2SCAN": {"vacuum_step_hafnia_less_silica_eV": 0.06, "slab_gap_eV": 3.883, "highest_filled_state_shares": {"Si": 0.0, "O": 0.93, "Hf": 0.06, "La": 0.0, "Gd": 0.01}, "lowest_empty_state_shares": {"Si": 0.41, "O": 0.55, "Hf": 0.0, "La": 0.02, "Gd": 0.01}, "threshold_shift_V": -1.586, "largest_force_left_eV_per_angstrom": 0.176, "dopants": {"Gd": {"effective_coordination_number": 5.54, "oxygen_bond_angstrom": 2.282, "share_of_its_oxygens_on_Si": 0.3, "share_of_its_oxygens_on_Hf": 0.65}, "La": {"effective_coordination_number": 5.35, "oxygen_bond_angstrom": 2.433, "share_of_its_oxygens_on_Si": 0.36, "share_of_its_oxygens_on_Hf": 0.59}}, "Si_O_Si_bridges": 42, "oxygens_on_one_Si": 11, "O_O_bonds": 0}, "structure_from_the_learned_potentials": {"cell_angstrom": [10.5, 10.5, 30.0], "elements": "Si Si O O Si O Si O Si Si O O O O O O Si O O Si O O Si O O O O O Si O O O O Si O O Si Si O O Si O Si Si O O Si Si O O O O O O Si O O O O O O O Si O O Si O Si Si O O Si O O O Hf Hf O Hf Hf O Hf Hf O O O O O O Hf O O O O O O O O O Hf Hf O O O Hf Hf O O O Hf O O O O Hf O Hf O O Hf Hf O Hf Hf Hf Hf O O O O O Hf O Hf O O O O O Hf O O O Hf O O O O La La Gd O O O La Gd O O Gd La O O O Gd", "tags": "10101111000111100010000110110000000110011110001110101001110001100001000111221222111212212211122122212112111212222121112212112121112222112121112211111111111111111111", "positions_angstrom": [[9.427, 5.016, 10.641], [3.743, 7.962, 6.488], [8.456, 5.567, 14.683], [6.683, 7.696, 8.383], [9.244, 6.716, 15.463], [1.353, 7.892, 9.806], [8.751, 9.158, 13.655], [2.706, 5.624, 9.511], [7.82, 4.75, 7.541], [2.595, 2.684, 7.818], [5.491, 1.182, 6.655], [4.073, 0.568, 13.362], [9.617, 7.91, 14.299], [6.647, 1.159, 13.105], [6.012, 9.517, 10.636], [7.615, 5.301, 9.06], [2.109, 6.927, 8.798], [10.08, 1.79, 8.654], [6.443, 6.882, 10.812], [6.416, 6.373, 9.268], [4.412, 10.348, 8.617], [3.906, 3.559, 8.137], [4.159, 0.345, 7.08], [9.851, 10.24, 13.065], [7.869, 8.609, 12.38], [9.396, 4.462, 7.378], [5.019, 3.093, 12.922], [4.735, 1.204, 11.047], [6.806, 7.455, 6.772], [1.114, 6.364, 7.666], [6.284, 1.548, 9.151], [2.072, 2.208, 9.254], [2.573, 7.153, 5.636], [4.028, 4.717, 9.258], [5.128, 5.672, 8.605], [0.007, 3.95, 10.091], [10.247, 8.045, 9.839], [6.64, 1.864, 7.586], [7.368, 5.939, 6.516], [5.504, 7.883, 12.983], [2.639, 10.334, 13.401], [9.741, 6.573, 10.412], [0.233, 10.462, 11.722], [9.496, 8.738, 6.844], [3.752, 9.564, 6.188], [1.523, 3.654, 7.144], [5.183, 1.463, 12.592], [0.514, 2.365, 9.825], [4.216, 4.065, 10.722], [0.493, 5.216, 5.448], [8.421, 4.602, 11.726], [6.892, 3.44, 7.308], [2.445, 3.368, 12.932], [9.544, 8.254, 8.405], [1.056, 6.641, 6.074], [10.052, 9.385, 10.693], [0.168, 1.484, 11.128], [2.729, 8.813, 13.941], [3.296, 7.754, 8.053], [2.926, 1.389, 6.927], [8.011, 1.134, 7.188], [1.811, 10.23, 11.983], [3.784, 4.052, 12.33], [10.473, 7.84, 5.891], [5.292, 7.533, 6.156], [9.605, 1.288, 7.16], [10.063, 10.273, 6.778], [5.386, 0.342, 9.858], [0.107, 3.94, 6.44], [7.954, 8.522, 6.301], [10.096, 2.412, 6.052], [6.385, 8.327, 11.73], [8.609, 1.27, 17.173], [6.021, 2.386, 20.901], [1.89, 4.09, 22.735], [8.61, 0.589, 24.116], [4.965, 4.136, 20.08], [4.609, 7.595, 22.541], [3.363, 0.591, 24.126], [6.024, 2.341, 23.016], [9.349, 3.989, 18.311], [9.983, 7.668, 20.248], [10.374, 2.358, 17.667], [9.861, 4.093, 22.53], [0.59, 2.323, 20.969], [9.86, 0.592, 22.534], [4.659, 2.345, 24.493], [3.214, 8.049, 19.467], [4.609, 0.595, 22.538], [0.777, 5.841, 23.016], [8.708, 2.126, 20.029], [0.499, 2.689, 15.866], [3.222, 5.208, 19.921], [9.858, 7.592, 22.531], [1.89, 7.593, 22.736], [6.215, 7.776, 18.698], [9.908, 2.344, 24.49], [7.468, 9.342, 24.54], [7.467, 5.837, 24.545], [4.848, 0.827, 20.491], [6.024, 9.341, 23.018], [2.891, 4.466, 15.819], [1.456, 3.46, 18.475], [2.217, 2.342, 24.552], [4.953, 7.646, 20.256], [9.847, 0.568, 20.424], [4.81, 2.67, 18.291], [2.218, 9.342, 24.551], [0.776, 9.4, 20.869], [3.362, 7.592, 24.128], [7.139, 0.591, 22.725], [4.609, 4.099, 22.541], [1.889, 0.592, 22.738], [8.844, 9.337, 19.871], [0.777, 2.341, 23.02], [5.086, 5.177, 18.11], [4.809, 4.012, 16.508], [5.708, 5.895, 20.923], [9.909, 9.338, 24.491], [8.613, 7.588, 24.117], [9.045, 4.287, 20.276], [7.466, 2.339, 24.539], [4.267, 0.782, 17.39], [1.942, 9.509, 19.024], [0.776, 9.341, 23.019], [2.203, 2.732, 14.888], [7.14, 4.091, 22.726], [2.596, 10.047, 17.135], [5.987, 0.433, 18.821], [3.343, 0.408, 19.325], [7.136, 7.589, 22.732], [3.362, 4.091, 24.127], [9.908, 5.839, 24.488], [8.612, 4.089, 24.115], [0.441, 5.533, 20.735], [3.525, 2.641, 20.65], [4.659, 5.842, 24.502], [8.626, 6.29, 19.795], [2.216, 5.842, 24.547], [1.942, 3.751, 20.363], [8.286, 7.322, 16.664], [7.104, 4.241, 19.564], [4.661, 9.344, 24.497], [6.022, 5.839, 23.024], [0.433, 0.613, 18.716], [1.769, 0.698, 14.46], [5.508, 5.557, 15.315], [8.095, 9.813, 14.951], [1.194, 8.815, 15.712], [1.932, 5.863, 17.667], [7.111, 2.342, 18.441], [2.804, 7.352, 16.24], [0.59, 7.936, 18.59], [4.064, 5.519, 12.876], [6.727, 5.261, 13.339], [4.006, 7.012, 14.453], [3.835, 2.107, 15.912], [0.213, 6.484, 16.076], [7.212, 1.287, 15.189], [7.524, 9.418, 17.635], [5.793, 0.081, 16.32], [5.594, 9.408, 20.955], [6.63, 3.135, 16.284], [7.174, 5.946, 18.068]]}, "structure_after_r2SCAN": {"cell_angstrom": [10.5, 10.5, 30.0], "elements": "Si Si O O Si O Si O Si Si O O O O O O Si O O Si O O Si O O O O O Si O O O O Si O O Si Si O O Si O Si Si O O Si Si O O O O O O Si O O O O O O O Si O O Si O Si Si O O Si O O O Hf Hf O Hf Hf O Hf Hf O O O O O O Hf O O O O O O O O O Hf Hf O O O Hf Hf O O O Hf O O O O Hf O Hf O O Hf Hf O Hf Hf Hf Hf O O O O O Hf O Hf O O O O O Hf O O O Hf O O O O La La Gd O O O La Gd O O Gd La O O O Gd", "tags": "10101111000111100010000110110000000110011110001110101001110001100001000111221222111212212211122122212112111212222121112212112121112222112121112211111111111111111111", "positions_angstrom": [[9.423, 5.048, 10.662], [3.743, 7.962, 6.488], [8.481, 5.545, 14.829], [6.683, 7.696, 8.383], [9.256, 6.825, 15.402], [1.355, 7.899, 9.797], [8.733, 9.202, 13.54], [2.708, 5.624, 9.524], [7.82, 4.75, 7.541], [2.595, 2.684, 7.818], [5.491, 1.182, 6.655], [4.174, 0.408, 13.249], [9.543, 7.902, 14.128], [6.704, 1.158, 12.824], [5.972, 9.539, 10.606], [7.615, 5.301, 9.06], [2.109, 6.927, 8.798], [10.08, 1.79, 8.654], [6.428, 6.908, 10.795], [6.416, 6.373, 9.268], [4.412, 10.348, 8.617], [3.906, 3.559, 8.137], [4.159, 0.345, 7.08], [9.92, 10.232, 13.013], [7.865, 8.692, 12.255], [9.396, 4.462, 7.378], [4.952, 2.999, 12.94], [4.636, 1.247, 10.962], [6.806, 7.455, 6.772], [1.114, 6.364, 7.666], [6.284, 1.548, 9.151], [2.072, 2.208, 9.254], [2.573, 7.153, 5.636], [4.028, 4.717, 9.258], [5.128, 5.672, 8.605], [-0.018, 3.976, 10.074], [10.249, 8.067, 9.838], [6.64, 1.864, 7.586], [7.368, 5.939, 6.516], [5.492, 7.962, 12.964], [2.647, 10.386, 13.219], [9.741, 6.601, 10.408], [0.262, 10.504, 11.653], [9.496, 8.738, 6.844], [3.752, 9.564, 6.188], [1.523, 3.654, 7.144], [5.182, 1.417, 12.488], [0.508, 2.398, 9.824], [4.327, 4.053, 10.677], [0.493, 5.216, 5.448], [8.427, 4.672, 11.774], [6.892, 3.44, 7.308], [2.394, 3.521, 12.662], [9.544, 8.254, 8.405], [1.056, 6.641, 6.074], [10.064, 9.448, 10.618], [0.131, 1.546, 11.133], [2.581, 8.868, 13.776], [3.296, 7.754, 8.053], [2.926, 1.389, 6.927], [8.011, 1.134, 7.188], [1.861, 10.283, 11.772], [3.863, 4.057, 12.255], [10.473, 7.84, 5.891], [5.292, 7.533, 6.156], [9.605, 1.288, 7.16], [10.063, 10.273, 6.778], [5.364, 0.357, 9.847], [0.107, 3.94, 6.44], [7.954, 8.522, 6.301], [10.096, 2.412, 6.052], [6.36, 8.355, 11.696], [8.572, 1.535, 16.89], [5.882, 2.655, 20.579], [1.731, 4.357, 22.402], [8.45, 0.856, 23.784], [4.827, 4.402, 19.831], [4.449, 7.862, 22.208], [3.204, 0.858, 23.793], [5.864, 2.608, 22.683], [9.224, 4.226, 18.026], [9.817, 7.917, 19.925], [10.315, 2.647, 17.404], [9.701, 4.36, 22.198], [0.489, 2.548, 20.657], [9.7, 0.859, 22.201], [4.5, 2.611, 24.16], [3.034, 8.277, 19.189], [4.449, 0.862, 22.206], [0.617, 6.108, 22.683], [8.58, 2.423, 19.776], [0.405, 2.9, 15.582], [3.065, 5.49, 19.852], [9.698, 7.859, 22.198], [1.73, 7.86, 22.403], [5.965, 7.993, 18.339], [9.748, 2.611, 24.158], [7.308, 9.609, 24.207], [7.307, 6.104, 24.212], [4.735, 1.076, 20.18], [5.864, 9.608, 22.685], [2.902, 4.727, 15.348], [1.374, 3.777, 18.191], [2.057, 2.608, 24.219], [4.786, 7.892, 19.967], [9.698, 0.854, 20.121], [4.709, 2.834, 17.974], [2.058, 9.609, 24.218], [0.618, 9.678, 20.563], [3.202, 7.858, 23.795], [6.979, 0.858, 22.392], [4.45, 4.366, 22.208], [1.729, 0.858, 22.405], [8.712, 9.624, 19.553], [0.617, 2.608, 22.687], [4.695, 5.352, 17.895], [4.605, 4.134, 16.297], [5.59, 6.16, 20.613], [9.749, 9.604, 24.158], [8.453, 7.854, 23.784], [8.856, 4.65, 19.919], [7.306, 2.606, 24.206], [4.167, 0.944, 17.119], [1.792, 9.796, 18.781], [0.616, 9.607, 22.686], [2.088, 2.929, 14.618], [6.98, 4.358, 22.393], [2.466, 10.273, 16.884], [5.867, 0.638, 18.54], [3.233, 0.632, 19.041], [6.976, 7.856, 22.4], [3.202, 4.358, 23.794], [9.748, 6.105, 24.155], [8.452, 4.355, 23.782], [0.239, 5.855, 20.398], [3.4, 2.882, 20.302], [4.499, 6.109, 24.17], [8.443, 6.6, 19.4], [2.056, 6.109, 24.214], [1.817, 3.971, 20.103], [8.274, 7.565, 16.49], [6.913, 4.529, 19.172], [4.501, 9.611, 24.164], [5.862, 6.106, 22.691], [0.333, 0.907, 18.436], [1.795, 0.909, 14.144], [5.55, 5.878, 15.427], [8.076, 9.901, 14.815], [1.087, 8.971, 15.537], [1.993, 6.235, 17.658], [7.019, 2.562, 18.149], [2.786, 7.617, 16.141], [0.464, 8.247, 18.295], [4.304, 5.469, 12.841], [6.742, 5.206, 13.513], [3.916, 7.063, 14.358], [3.616, 2.293, 15.728], [0.238, 6.664, 15.983], [7.271, 1.476, 14.931], [7.405, 9.609, 17.401], [5.741, 0.381, 16.038], [5.435, 9.646, 20.637], [6.451, 3.382, 15.882], [6.853, 6.153, 17.56]]}, "run_times": ["melt and quench of 2 cells with the learned potential PET-MAD, 64 runs (164 atoms): 2,233 to 5,214 s each on 4 vCPUs (AMD EPYC, Intel Xeon).", "r²SCAN relaxation in VASP, 128 runs (164 atoms): 1,324 to 6,794 s each on 16 vCPUs (AMD EPYC, Intel Xeon).", "HSE06 single point in VASP, 4 runs (164 atoms): 1,535 to 2,508 s each on 16 vCPUs (AMD EPYC)."]}